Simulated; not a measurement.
{"formula": "UW4C4", "space_group": "P4/m", "property": "orbital make-up of the electronic states", "method": {"name": "r²SCAN, with Löwdin's projections of the states", "program": "our DFT code", "known_error": "In our tests on 61 crystals, our DFT code and VASP agreed within 0.05 eV on a centre and 1 point on a share nine times in ten, but another choice of orbitals often changes a share by 10 to 60% of itself, and typically moves a centre by 0.1 eV, or by 0.3 for an early metal's d and 0.7 for a metal's p."}, "notes": ["Our DFT code projects the states on free atoms' orbitals, made orthogonal by Löwdin's method, and our own script averages over energy, so counts and shares are approximate.", "A shell's centre is the mean energy of the middle 80% of its filled states, over all its element's atoms, and its marks are the means around their 10% and 90% points. Its count includes its share of the bonds, so a formally empty shell has one too.", "Energies are from the Fermi level, and states are counted down to −12 eV, or −17 for U 6d, W 5d and C 2p. A shell may have gaps between its marks, so its centre is a mean and needn't be a level. Weight in a distant band can pull a mark far out, and the centre too.", "In reality the 5f states of U are much changed by spin–orbit coupling and by correlation, which are left out, so their figures are only a rough guide.", "Densities of states are of both spins, and are converged to about 5%, except beside narrow peaks and in dips. Those at the Fermi level are averaged over about 0.1 eV, so beside a steep edge they take in its tail.", "The rest of the states lies in shells that aren't named, such as most elements' outer s, or in no orbital, as between the atoms. Most metals' empty p shells aren't projected on, so their neighbours' counts and shares take in part of that weight.", "The d shell of U is wide enough to take in part of the neighbours' states, so its weight in the filled states and at the Fermi level can be too high.", "These states are calculated without spin–orbit coupling, which would split W 5d.", "The remaining notes are on the crystal's structure and ground state.", "A partly filled 5f shell has several states in r²SCAN, and a calculation can end in one that is up to 0.1 eV per atom above the lowest, with another gap and another ranking of the magnetic orders. In our tests, r²SCAN's volumes for metals with moments on uranium ran from 4% too small to 7% too large. In our tests against measurement, r²SCAN bound uranium's carbides too weakly, by 0.05 to 0.3 eV per atom, and most where they have least carbon.", "DFT can miss strong correlation in the 5f bands of uranium, so the real states at the Fermi level may be quite different.", "r²SCAN can give a metal moments that are too large, or that the real one lacks, and can choose the wrong order."], "caution": "The crystal's structure or ground state is in some doubt; see the notes after the results.", "structure": {"cell": {"a": 8.375, "c": 3.15}, "sites": [["U", "1a", 0, 0, 0], ["U", "1d", 0.5, 0.5, 0.5], ["W", "4j", 0.1572, 0.387, 0], ["W", "4k", 0.1423, 0.6821, 0.5], ["C", "4j", 0.2896, 0.6075, 0], ["C", "4k", 0.0872, 0.2287, 0.5]], "relaxed_in": "r²SCAN", "starting_structure": "a calculated one from the Materials Project"}, "values": {"filled_shells": {"U 6d": {"electrons_per_atom": 2.6, "centre_eV": null, "lower_mark_eV": null, "upper_mark_eV": -1.3}, "U 5f": {"electrons_per_atom": 2.9, "centre_eV": -1.2, "lower_mark_eV": -4.1, "upper_mark_eV": -0.2}, "W 5d": {"electrons_per_atom": 4.7, "centre_eV": -4.17, "lower_mark_eV": null, "upper_mark_eV": -0.9}, "C 2p": {"electrons_per_atom": 3.2, "centre_eV": -5.07, "lower_mark_eV": -7.2, "upper_mark_eV": -2.3}}, "states_at_the_fermi_level_per_eV_per_atom": 0.47, "mean_states_per_eV_per_atom_in_ranges_from_the_fermi_level": {"−1.5 to 0 eV": 0.48, "−0.3 to 0 eV": 0.48, "0 to 0.3 eV": 0.57, "0 to 1.5 eV": 0.8}, "shares_at_the_fermi_level_percent": {"W 5d": 51, "U 5f": 28, "C 2p": 13, "U 6d": 3, "the rest": 4}, "states_at_the_fermi_level_per_eV_per_atom_of_its_element": {"U 6d": 0.14, "U 5f": 1.18, "W 5d": 0.54, "C 2p": 0.14}}, "ground_state": {"method": "r²SCAN", "program": "our DFT code", "energy_above_hull_meV_per_atom": 79, "magnetic_order": "ferrimagnetic", "kind_of_order_is_decided_in_this_method": false}, "notes_on_the_results": {"notes": ["Part of U 6d lies far down, among the s bands, which pull its lower mark down to −12.7 eV, and can pull its centre too, which comes out at −5.54 eV, so neither is given as a value.", "Part of W 5d lies far down, among the s bands, which pull its lower mark down to −9.1 eV, so that isn't given as a value.", "Within 1.5 eV of the Fermi level the density of states, per eV and atom and averaged over about 0.1 eV, is highest (1.31) at the upper end of that range. Within 1.5 eV of the Fermi level it is lowest (0.38) at the lower end of that range.", "The remaining notes are on the crystal's structure and ground state.", "The ground state's moments on uranium are the spins alone, without the orbital moments that spin–orbit coupling brings. The real moments on uranium, and their order, may be quite different, and in many such metals they vanish.", "The magnetic order is undecided, since the lowest states are too close to rank with confidence.", "A distortion to a lower symmetry strains the crystal by up to 0.4% and shifts atoms by up to 0.02 Å, which is averaged out in the structure that is given."]}, "run_times": {"this_property": ["Our DFT code, r²SCAN single point with density of states (36 atoms, 99 k-points, 756-point k-mesh for the density of states, spin-polarised): 8.6 min on 16 vCPUs (AMD EPYC)."]}}